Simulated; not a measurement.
{"series": "A free film of a compound in the phase tetragonal (P4₂/nmc) with (110) faces, 6 layers of cations thick, at its crystal's own lattice, with 2 × (O replaced by 2 F) on each face of the cell", "what_changes": "the compound", "about": "These values are gathered from the members' own records, and the series may have further members that aren't given here. A pair of members is compared in the methods that have both. The methods disagree on it if two put it in opposite orders, each by more than any stated margin, and it's otherwise too close to tell if one is within that margin. Signs are counted likewise. A percentage is null where the mean size is within the margin. Agreement between methods doesn't show that they're right.", "quantities": [{"quantity": "the mean surface energy of its two faces, against free HF and H2O at 0 K, in J/m²", "methods_and_checks": ["Single points, in VASP unless another code is named, on r²SCAN+rVV10 structures that the learned potential PET-MAD searched, at 0 K with static nuclei. One-shot HSE06 is HSE06's energy and levels on r²SCAN+rVV10's orbitals, without self-consistency. It hasn't been checked against measurements. A search with twice the effort, from another seed, found a lower form, by over 0.02 J/m², in 3 of 34 films with an ending or moved ions that keep their phase. The largest gain was 0.09 J/m², or 8% of their mean surface energy. The records give the forms so found, but a film with no such start may have missed as much."], "members": [{"member": "HfO2", "note": "A film that we count as having left this phase is 0.28 J/m² lower in r²SCAN+rVV10. Any faces with which it leaves its phase are passed over, so its faces needn't be those that it has at other thicknesses.", "r²SCAN+rVV10": -1.418, "r²SCAN": -1.575, "PBEsol": -1.301, "LDA": -1.458, "one-shot HSE06": -1.408, "HSE06": -1.409}, {"member": "ZrO2", "note": "A film that we count as having left this phase is 0.14 J/m² lower in r²SCAN+rVV10. Any faces with which it leaves its phase are passed over, so its faces needn't be those that it has at other thicknesses. The bare film that its change counts from is only metastable, 0.54 J/m² over one that has left the phase, in r²SCAN+rVV10.", "r²SCAN+rVV10": -1.321, "r²SCAN": -1.47, "PBEsol": -1.233, "LDA": -1.383, "one-shot HSE06": -1.355, "HSE06": -1.357}, {"member": "Hf0.5Zr0.5O2", "note": "A film that we count as having left this phase is 0.22 J/m² lower in r²SCAN+rVV10. Any faces with which it leaves its phase are passed over, so its faces needn't be those that it has at other thicknesses. The bare film that its change counts from is only metastable, 0.64 J/m² over one that has left the phase, in r²SCAN+rVV10.", "r²SCAN+rVV10": -1.367, "r²SCAN": -1.516, "PBEsol": -1.253, "LDA": -1.408, "one-shot HSE06": -1.362, "HSE06": -1.364}], "agreement": {"margin": 0.02, "all methods": {"on_each_member's_sign": {"agree": 3, "disagree": 0}, "on_each_pair's_order": {"agree": 2, "disagree": 0, "too_close_to_tell": 1}}, "r²SCAN against r²SCAN+rVV10": {"on_each_member's_sign": {"agree": 3, "disagree": 0}, "on_each_pair's_order": {"agree": 3, "disagree": 0}, "mean_difference": -0.152, "mean_absolute_difference_as_percent_of_the_mean_size": 11.1, "mean_absolute_difference_in_changes_between_members_as_percent_of_their_mean_size": 8.2}, "PBEsol against r²SCAN+rVV10": {"on_each_member's_sign": {"agree": 3, "disagree": 0}, "on_each_pair's_order": {"agree": 2, "disagree": 0, "too_close_to_tell": 1}, "mean_difference": 0.106, "mean_absolute_difference_as_percent_of_the_mean_size": 7.8, "mean_absolute_difference_in_changes_between_members_as_percent_of_their_mean_size": 29.9}, "LDA against r²SCAN+rVV10": {"on_each_member's_sign": {"agree": 3, "disagree": 0}, "on_each_pair's_order": {"agree": 3, "disagree": 0}, "mean_difference": -0.0477, "mean_absolute_difference_as_percent_of_the_mean_size": 3.5, "mean_absolute_difference_in_changes_between_members_as_percent_of_their_mean_size": 22.7}, "one-shot HSE06 against r²SCAN+rVV10": {"on_each_member's_sign": {"agree": 3, "disagree": 0}, "on_each_pair's_order": {"agree": 2, "disagree": 0, "too_close_to_tell": 1}, "mean_difference": -0.00633, "mean_absolute_difference_as_percent_of_the_mean_size": 1.2, "mean_absolute_difference_in_changes_between_members_as_percent_of_their_mean_size": 45.4}, "HSE06 against r²SCAN+rVV10": {"on_each_member's_sign": {"agree": 3, "disagree": 0}, "on_each_pair's_order": {"agree": 2, "disagree": 0, "too_close_to_tell": 1}, "mean_difference": -0.008, "mean_absolute_difference_as_percent_of_the_mean_size": 1.2, "mean_absolute_difference_in_changes_between_members_as_percent_of_their_mean_size": 46.4}}}, {"quantity": "the film's energy over the compound's usual crystal, against free HF and H2O at 0 K, in meV per cation", "methods_and_checks": ["Single points, in VASP unless another code is named, on r²SCAN+rVV10 structures that the learned potential PET-MAD searched, at 0 K with static nuclei. One-shot HSE06 is HSE06's energy and levels on r²SCAN+rVV10's orbitals, without self-consistency. It hasn't been checked against measurements. A search with twice the effort, from another seed, found a lower form, by over 0.02 J/m², in 3 of 34 films with an ending or moved ions that keep their phase. The largest gain was 0.09 J/m², or 8% of their mean surface energy. The records give the forms so found, but a film with no such start may have missed as much."], "members": [{"member": "HfO2", "note": "A film that we count as having left this phase is 0.28 J/m² lower in r²SCAN+rVV10. Any faces with which it leaves its phase are passed over, so its faces needn't be those that it has at other thicknesses.", "r²SCAN+rVV10": -255.8, "r²SCAN": -278.5, "PBEsol": -217.1, "LDA": -279.8, "one-shot HSE06": -225.4, "HSE06": -226.4}, {"member": "ZrO2", "note": "A film that we count as having left this phase is 0.14 J/m² lower in r²SCAN+rVV10. Any faces with which it leaves its phase are passed over, so its faces needn't be those that it has at other thicknesses. The bare film that its change counts from is only metastable, 0.54 J/m² over one that has left the phase, in r²SCAN+rVV10.", "r²SCAN+rVV10": -302.7, "r²SCAN": -324.9, "PBEsol": -260.6, "LDA": -325.8, "one-shot HSE06": -276.4, "HSE06": -278.2}, {"member": "Hf0.5Zr0.5O2", "note": "A film that we count as having left this phase is 0.22 J/m² lower in r²SCAN+rVV10. Any faces with which it leaves its phase are passed over, so its faces needn't be those that it has at other thicknesses. The bare film that its change counts from is only metastable, 0.64 J/m² over one that has left the phase, in r²SCAN+rVV10.", "r²SCAN+rVV10": -278.0, "r²SCAN": -299.4, "PBEsol": -235.2, "LDA": -299.3, "one-shot HSE06": -245.7, "HSE06": -247.2}], "agreement": {"margin": 3.0, "all methods": {"on_each_member's_sign": {"agree": 3, "disagree": 0}, "on_each_pair's_order": {"agree": 3, "disagree": 0}}, "r²SCAN against r²SCAN+rVV10": {"on_each_member's_sign": {"agree": 3, "disagree": 0}, "on_each_pair's_order": {"agree": 3, "disagree": 0}, "mean_difference": -22.1, "mean_absolute_difference_as_percent_of_the_mean_size": 7.9, "mean_absolute_difference_in_changes_between_members_as_percent_of_their_mean_size": 2.8}, "PBEsol against r²SCAN+rVV10": {"on_each_member's_sign": {"agree": 3, "disagree": 0}, "on_each_pair's_order": {"agree": 3, "disagree": 0}, "mean_difference": 41.2, "mean_absolute_difference_as_percent_of_the_mean_size": 14.8, "mean_absolute_difference_in_changes_between_members_as_percent_of_their_mean_size": 8.7}, "LDA against r²SCAN+rVV10": {"on_each_member's_sign": {"agree": 3, "disagree": 0}, "on_each_pair's_order": {"agree": 3, "disagree": 0}, "mean_difference": -22.8, "mean_absolute_difference_as_percent_of_the_mean_size": 8.2, "mean_absolute_difference_in_changes_between_members_as_percent_of_their_mean_size": 5.8}, "one-shot HSE06 against r²SCAN+rVV10": {"on_each_member's_sign": {"agree": 3, "disagree": 0}, "on_each_pair's_order": {"agree": 3, "disagree": 0}, "mean_difference": 29.7, "mean_absolute_difference_as_percent_of_the_mean_size": 10.6, "mean_absolute_difference_in_changes_between_members_as_percent_of_their_mean_size": 12.8}, "HSE06 against r²SCAN+rVV10": {"on_each_member's_sign": {"agree": 3, "disagree": 0}, "on_each_pair's_order": {"agree": 3, "disagree": 0}, "mean_difference": 28.2, "mean_absolute_difference_as_percent_of_the_mean_size": 10.1, "mean_absolute_difference_in_changes_between_members_as_percent_of_their_mean_size": 13.4}}}, {"quantity": "the film's gap, in eV", "methods_and_checks": ["Single points, in VASP unless another code is named, on r²SCAN+rVV10 structures that the learned potential PET-MAD searched, at 0 K with static nuclei. One-shot HSE06 is HSE06's energy and levels on r²SCAN+rVV10's orbitals, without self-consistency. The crystals' ionisation energies in HSE06, one-shot or self-consistent, against 9 from photoemission on oxides and GaN: 7% off on average (our mark is 10%), and 3 are too large in size; the changes between them are 71% off (mark 50%), and 24 of 27 go the right way. This missed our marks. A search with twice the effort, from another seed, found a lower form, by over 0.02 J/m², in 3 of 34 films with an ending or moved ions that keep their phase. The largest gain was 0.09 J/m², or 8% of their mean surface energy. The records give the forms so found, but a film with no such start may have missed as much. One-shot gaps are wider than self-consistent ones by 10% in TiO2, 32% in CeO2, and within 5% of them in our other compounds that had both."], "members": [{"member": "HfO2", "note": "A film that we count as having left this phase is 0.28 J/m² lower in r²SCAN+rVV10. Any faces with which it leaves its phase are passed over, so its faces needn't be those that it has at other thicknesses.", "r²SCAN+rVV10": 5.08, "one-shot HSE06": 6.33, "HSE06": 6.22}, {"member": "ZrO2", "note": "A film that we count as having left this phase is 0.14 J/m² lower in r²SCAN+rVV10. Any faces with which it leaves its phase are passed over, so its faces needn't be those that it has at other thicknesses. The bare film that its change counts from is only metastable, 0.54 J/m² over one that has left the phase, in r²SCAN+rVV10.", "r²SCAN+rVV10": 4.61, "one-shot HSE06": 5.87, "HSE06": 5.76}, {"member": "Hf0.5Zr0.5O2", "note": "A film that we count as having left this phase is 0.22 J/m² lower in r²SCAN+rVV10. Any faces with which it leaves its phase are passed over, so its faces needn't be those that it has at other thicknesses. The bare film that its change counts from is only metastable, 0.64 J/m² over one that has left the phase, in r²SCAN+rVV10.", "r²SCAN+rVV10": 4.72, "one-shot HSE06": 6.0, "HSE06": 5.91}], "agreement": {"margin": 0.05, "all methods": {"on_each_member's_sign": {"agree": 3, "disagree": 0}, "on_each_pair's_order": {"agree": 3, "disagree": 0}}, "one-shot HSE06 against r²SCAN+rVV10": {"on_each_member's_sign": {"agree": 3, "disagree": 0}, "on_each_pair's_order": {"agree": 3, "disagree": 0}, "mean_difference": 1.26, "mean_absolute_difference_as_percent_of_the_mean_size": 26.3, "mean_absolute_difference_in_changes_between_members_as_percent_of_their_mean_size": 6.4}, "HSE06 against r²SCAN+rVV10": {"on_each_member's_sign": {"agree": 3, "disagree": 0}, "on_each_pair's_order": {"agree": 3, "disagree": 0}, "mean_difference": 1.16, "mean_absolute_difference_as_percent_of_the_mean_size": 24.1, "mean_absolute_difference_in_changes_between_members_as_percent_of_their_mean_size": 10.6}}}, {"quantity": "the crystal's ionisation energy through the film's faces, as their mean, in eV", "methods_and_checks": ["Single points, in VASP unless another code is named, on r²SCAN+rVV10 structures that the learned potential PET-MAD searched, at 0 K with static nuclei. One-shot HSE06 is HSE06's energy and levels on r²SCAN+rVV10's orbitals, without self-consistency. The crystals' ionisation energies in HSE06, one-shot or self-consistent, against 9 from photoemission on oxides and GaN: 7% off on average (our mark is 10%), and 3 are too large in size; the changes between them are 71% off (mark 50%), and 24 of 27 go the right way. This missed our marks. A search with twice the effort, from another seed, found a lower form, by over 0.02 J/m², in 3 of 34 films with an ending or moved ions that keep their phase. The largest gain was 0.09 J/m², or 8% of their mean surface energy. The records give the forms so found, but a film with no such start may have missed as much. One-shot gaps are wider than self-consistent ones by 10% in TiO2, 32% in CeO2, and within 5% of them in our other compounds that had both."], "members": [{"member": "HfO2", "note": "A film that we count as having left this phase is 0.28 J/m² lower in r²SCAN+rVV10. Any faces with which it leaves its phase are passed over, so its faces needn't be those that it has at other thicknesses.", "r²SCAN+rVV10": 8.3, "one-shot HSE06": 9.01, "HSE06": 9.09}, {"member": "ZrO2", "note": "A film that we count as having left this phase is 0.14 J/m² lower in r²SCAN+rVV10. Any faces with which it leaves its phase are passed over, so its faces needn't be those that it has at other thicknesses. The bare film that its change counts from is only metastable, 0.54 J/m² over one that has left the phase, in r²SCAN+rVV10.", "r²SCAN+rVV10": 8.24, "one-shot HSE06": 8.97, "HSE06": 9.01}, {"member": "Hf0.5Zr0.5O2", "note": "A film that we count as having left this phase is 0.22 J/m² lower in r²SCAN+rVV10. Any faces with which it leaves its phase are passed over, so its faces needn't be those that it has at other thicknesses. The bare film that its change counts from is only metastable, 0.64 J/m² over one that has left the phase, in r²SCAN+rVV10.", "r²SCAN+rVV10": 8.32, "one-shot HSE06": 9.03, "HSE06": 9.09}], "agreement": {"margin": 0.05, "all methods": {"on_each_member's_sign": {"agree": 3, "disagree": 0}, "on_each_pair's_order": {"agree": 1, "disagree": 0, "too_close_to_tell": 2}}, "one-shot HSE06 against r²SCAN+rVV10": {"on_each_member's_sign": {"agree": 3, "disagree": 0}, "on_each_pair's_order": {"agree": 1, "disagree": 0, "too_close_to_tell": 2}, "mean_difference": 0.717, "mean_absolute_difference_as_percent_of_the_mean_size": 8.6, "mean_absolute_difference_in_changes_between_members_as_percent_of_their_mean_size": 25.0}, "HSE06 against r²SCAN+rVV10": {"on_each_member's_sign": {"agree": 3, "disagree": 0}, "on_each_pair's_order": {"agree": 2, "disagree": 0, "too_close_to_tell": 1}, "mean_difference": 0.777, "mean_absolute_difference_as_percent_of_the_mean_size": 9.4, "mean_absolute_difference_in_changes_between_members_as_percent_of_their_mean_size": 25.0}}}, {"quantity": "the energy of the change from the bare film, against free HF and H2O at 0 K, in eV for each (O replaced by 2 F)", "methods_and_checks": ["Single points, in VASP unless another code is named, on r²SCAN+rVV10 structures that the learned potential PET-MAD searched, at 0 K with static nuclei. One-shot HSE06 is HSE06's energy and levels on r²SCAN+rVV10's orbitals, without self-consistency. It hasn't been checked against measurements. A search with twice the effort, from another seed, found a lower form, by over 0.02 J/m², in 3 of 34 films with an ending or moved ions that keep their phase. The largest gain was 0.09 J/m², or 8% of their mean surface energy. The records give the forms so found, but a film with no such start may have missed as much."], "members": [{"member": "HfO2", "note": "A film that we count as having left this phase is 0.28 J/m² lower in r²SCAN+rVV10. Any faces with which it leaves its phase are passed over, so its faces needn't be those that it has at other thicknesses.", "r²SCAN+rVV10": -3.006, "r²SCAN": -2.901, "PBEsol": -2.617, "LDA": -3.012, "one-shot HSE06": -2.657, "HSE06": -2.654}, {"member": "ZrO2", "note": "A film that we count as having left this phase is 0.14 J/m² lower in r²SCAN+rVV10. Any faces with which it leaves its phase are passed over, so its faces needn't be those that it has at other thicknesses. The bare film that its change counts from is only metastable, 0.54 J/m² over one that has left the phase, in r²SCAN+rVV10.", "r²SCAN+rVV10": -2.855, "r²SCAN": -2.761, "PBEsol": -2.524, "LDA": -2.918, "one-shot HSE06": -2.593, "HSE06": -2.594}, {"member": "Hf0.5Zr0.5O2", "note": "A film that we count as having left this phase is 0.22 J/m² lower in r²SCAN+rVV10. Any faces with which it leaves its phase are passed over, so its faces needn't be those that it has at other thicknesses. The bare film that its change counts from is only metastable, 0.64 J/m² over one that has left the phase, in r²SCAN+rVV10.", "r²SCAN+rVV10": -2.913, "r²SCAN": -2.812, "PBEsol": -2.55, "LDA": -2.943, "one-shot HSE06": -2.599, "HSE06": -2.598}], "agreement": {"margin": 0.03, "all methods": {"on_each_member's_sign": {"agree": 3, "disagree": 0}, "on_each_pair's_order": {"agree": 2, "disagree": 0, "too_close_to_tell": 1}}, "r²SCAN against r²SCAN+rVV10": {"on_each_member's_sign": {"agree": 3, "disagree": 0}, "on_each_pair's_order": {"agree": 3, "disagree": 0}, "mean_difference": 0.1, "mean_absolute_difference_as_percent_of_the_mean_size": 3.4, "mean_absolute_difference_in_changes_between_members_as_percent_of_their_mean_size": 7.3}, "PBEsol against r²SCAN+rVV10": {"on_each_member's_sign": {"agree": 3, "disagree": 0}, "on_each_pair's_order": {"agree": 2, "disagree": 0, "too_close_to_tell": 1}, "mean_difference": 0.361, "mean_absolute_difference_as_percent_of_the_mean_size": 12.3, "mean_absolute_difference_in_changes_between_members_as_percent_of_their_mean_size": 38.4}, "LDA against r²SCAN+rVV10": {"on_each_member's_sign": {"agree": 3, "disagree": 0}, "on_each_pair's_order": {"agree": 2, "disagree": 0, "too_close_to_tell": 1}, "mean_difference": -0.033, "mean_absolute_difference_as_percent_of_the_mean_size": 1.1, "mean_absolute_difference_in_changes_between_members_as_percent_of_their_mean_size": 37.7}, "one-shot HSE06 against r²SCAN+rVV10": {"on_each_member's_sign": {"agree": 3, "disagree": 0}, "on_each_pair's_order": {"agree": 2, "disagree": 0, "too_close_to_tell": 1}, "mean_difference": 0.308, "mean_absolute_difference_as_percent_of_the_mean_size": 10.5, "mean_absolute_difference_in_changes_between_members_as_percent_of_their_mean_size": 57.6}, "HSE06 against r²SCAN+rVV10": {"on_each_member's_sign": {"agree": 3, "disagree": 0}, "on_each_pair's_order": {"agree": 2, "disagree": 0, "too_close_to_tell": 1}, "mean_difference": 0.309, "mean_absolute_difference_as_percent_of_the_mean_size": 10.6, "mean_absolute_difference_in_changes_between_members_as_percent_of_their_mean_size": 60.3}}}, {"quantity": "the mean surface stress, in N/m", "methods_and_checks": ["Single points, in VASP unless another code is named, on r²SCAN+rVV10 structures that the learned potential PET-MAD searched, at 0 K with static nuclei. One-shot HSE06 is HSE06's energy and levels on r²SCAN+rVV10's orbitals, without self-consistency. It hasn't been checked against measurements. A search with twice the effort, from another seed, found a lower form, by over 0.02 J/m², in 3 of 34 films with an ending or moved ions that keep their phase. The largest gain was 0.09 J/m², or 8% of their mean surface energy. The records give the forms so found, but a film with no such start may have missed as much."], "members": [{"member": "HfO2", "note": "A film that we count as having left this phase is 0.28 J/m² lower in r²SCAN+rVV10. Any faces with which it leaves its phase are passed over, so its faces needn't be those that it has at other thicknesses.", "r²SCAN+rVV10": -0.45}, {"member": "ZrO2", "note": "A film that we count as having left this phase is 0.14 J/m² lower in r²SCAN+rVV10. Any faces with which it leaves its phase are passed over, so its faces needn't be those that it has at other thicknesses. The bare film that its change counts from is only metastable, 0.54 J/m² over one that has left the phase, in r²SCAN+rVV10.", "r²SCAN+rVV10": -1.58}, {"member": "Hf0.5Zr0.5O2", "note": "A film that we count as having left this phase is 0.22 J/m² lower in r²SCAN+rVV10. Any faces with which it leaves its phase are passed over, so its faces needn't be those that it has at other thicknesses. The bare film that its change counts from is only metastable, 0.64 J/m² over one that has left the phase, in r²SCAN+rVV10.", "r²SCAN+rVV10": -0.46}]}]}